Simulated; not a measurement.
{"formula": "SrGeTeO6", "space_group": "P312", "property": "point defect", "of": {"defect": "interstitial H"}, "method": {"name": "HSE06 supercell at one k-point, with the atoms held where r²SCAN left them after a search in PBEsol, and corrected for its size", "program": "VASP 6.6.1, with our DFT code for the band gap and the permittivities, and pydefect 0.10.1 for the correction", "known_error": "This sort of defect wasn't checked systematically, but donors' levels deeper than 0.1 eV were 0.3 eV from measured ones on average, and anion vacancies' 0.5 eV."}, "notes": ["Charges from +1 to −1 were calculated, in a supercell of 72 atoms whose images lie 10.2 Å apart. There, at one mean-value k-point, away from Γ, VASP relaxed ten defect structures with PBEsol, and then, with r²SCAN, the best at each charge that the defect held. A relaxation stops, often at its first step in the second functional, once it is predicted to gain under 4 meV more in the first or 8 meV in the second, and that gain is counted. One that runs out of steps may have up to 50 meV left. The size correction (after Kumagai and Oba) uses a static permittivity of 6.9 to 10.1 by axis.", "VASP then ran HSE06 on four of the defect's structures and on the perfect cell, with the atoms held. Those are the states that were stable in r²SCAN or might become so, and the hybrid hasn't tested any other charge. The valence-band top is the perfect cell's highest level, moved by r²SCAN's step from its k-point to the true top, and the gap of 5.1 eV is HSE06's by our DFT code. These values leave out spin–orbit coupling, which hardly changes the ground state's gap.", "Only its likeliest places were calculated, so a lower one may have been missed. Only the nearest neighbours are listed, so longer bonds may be left out.", "The remaining notes are on the crystal's structure and ground state.", "The gap in r²SCAN is typically 20 to 30% too narrow, by our tests."], "caution": "Some of these results are doubtful; see the notes after them.", "values": {"host_band_gap_eV": 5.13, "stable_charges": [1, -1], "transition_levels": [{"charges": "+1/-1", "above_valence_band_eV": 4.08, "below_conduction_band_eV": 1.04}]}, "structure": {"cell": {"a": 5.079, "c": 5.442}, "sites": [["Sr", "1a", 0, 0, 0], ["Ge", "1d", "1/3", "2/3", 0.5], ["Te", "1f", "2/3", "1/3", 0.5], ["O", "6l", 0.004, 0.3823, 0.6977]], "relaxed_in": "r²SCAN", "starting_structure": "a measured one from the Crystallography Open Database"}, "ground_state": {"method": "r²SCAN", "program": "our DFT code", "energy_above_hull_meV_per_atom": 0, "magnetic_order": "none"}, "notes_on_the_results": {"notes": ["As the Fermi level rises through the gap, the defect's charge goes from +1 to −1. (+1/−1) lies 4.08 eV above the valence-band top and 1.04 eV below the conduction-band bottom. It takes more than one electron at once (negative U), and there the charge 0 lies 0.12 eV higher.", "Counting from the valence-band top, the study from r²SCAN's energies, in the same gap, has (+1/−1) at 4.11 eV.", "At a charge of +1, it has 1 O at 0.99 Å. At a charge of −1, it has 1 O at 0.98 Å, and one O atom has moved 0.8 Å towards it.", "In r²SCAN the lowest state at a charge of −1 came from the proton's own structure, and lies 0.45 eV below the best from the other starting structures. From +1 to that state the H stays bonded to O, and one Te–O bond lengthens from 2.10 to 2.67 Å.", "HSE06 often makes so wide a gap too narrow, by a few tenths of an eV or, in the widest, by over 2 eV, so levels may lie further from one edge or both than is given, and one just inside the true gap may be missed."]}, "run_times": {"this_property": ["Our DFT code, r²SCAN single point (9 atoms, 81 k-points): 11 s on 4 vCPUs (AMD EPYC).", "Our DFT code, HSE06 single point with band energies (9 atoms, 4×4×4 k-mesh, bands at 1 k-point): 19 s on 16 vCPUs (AMD EPYC).", "Our DFT code, r²SCAN single point with band energies (9 atoms, 6×6×6 k-mesh, bands at 4 k-points): 11 s on 4 vCPUs (AMD EPYC).", "Our DFT code, r²SCAN DFPT Γ-point phonons, permittivity and Born charges with their ground state (9 atoms, 81 k-points, further k-points of its own for the field's response): 14 s on 16 vCPUs (AMD EPYC).", "pydefect, finite-size charge corrections, 14 runs: 2 to 3 s each on 4 vCPUs, summing to 30 s.", "Its runs, timed or not, include those on the perfect crystal, and the semilocal search for the defect's structures."]}}